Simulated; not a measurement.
{"formula": "FeTe2", "space_group": "Pnnm", "property": "elastic stiffness", "method": {"name": "r²SCAN, from the stresses under strains of about 1% with the atoms relaxed, at 0 K", "program": "dft", "known_error": "In our tests of r²SCAN on semiconductors and insulators without moments, the bulk modulus was typically 6% from the measured one (167 crystals), and the shear modulus 4%, mostly too high (57)."}, "notes": ["The constants are the independent ones, in Voigt's notation, with x along a and y in the plane of a and b.", "The first three moduli are a polycrystal's, as Hill's means of Reuss's and Voigt's bounds, and they give the sound speeds and the Debye temperature. The hydrostatic bulk modulus is a single crystal's, in the limit of zero pressure. The minimum conductivity is Cahill's estimate of what vibrations alone would carry in the same solid fully disordered, at high temperature, and isn't the crystal's.", "An elastically stable crystal can still have unstable vibrations.", "The values leave out spin–orbit coupling."], "caution": "The crystal's structure or ground state is in some doubt; see the notes after the results.", "structure": {"cell": {"a": 5.246, "b": 6.246, "c": 3.88}, "sites": [["Fe", "2a", 0, 0, 0], ["Te", "4g", 0.2241, 0.363, 0]], "relaxed_in": "r²SCAN", "starting_structure": "a calculated one from the Materials Project"}, "values": {"bulk_modulus_GPa": 97.3, "shear_modulus_GPa": 80.0, "young_modulus_GPa": 188, "poisson_ratio": 0.18, "elastically_stable": true, "elastic_constants_GPa": {"C11": 191, "C12": 38.7, "C13": 59.4, "C22": 234, "C23": 27.2, "C33": 200, "C44": 59.8, "C55": 83.3, "C66": 98.9}, "density_g_per_cm3": 8.13, "hydrostatic_bulk_modulus_GPa": 97.3, "bulk_modulus_bounds_GPa": [97.3, 97.3], "shear_modulus_bounds_GPa": [78.4, 81.7], "universal_anisotropy_index": 0.21, "bulk_over_shear_modulus": 1.22, "young_moduli_along_x_y_z_GPa": [169, 225, 180], "linear_compressibilities_along_x_y_z_per_TPa": [3.47, 3.29, 3.53], "longitudinal_sound_speed_km_per_s": 5.01, "transverse_sound_speed_km_per_s": 3.14, "mean_sound_speed_km_per_s": 3.46, "debye_temperature_K": 372, "minimum_lattice_thermal_conductivity_W_per_m_K": 0.82}, "measured": ["The measured hardness is 2.45 GPa, a Vickers hardness, the low end of 2.45–2.91 GPa, on a natural mineral (quoted by the Handbook of Mineralogy).", "A hardness depends on the load, and on the sample's defects and grain size.", "Measured: density 8.094 g/cm³ (frohbergite, X-ray)."], "ground_state": {"method": "r²SCAN", "program": "dft", "energy_above_hull_meV_per_atom": 25, "magnetic_order": "none"}, "notes_on_the_results": {"notes": ["The remaining notes are on the crystal's structure and ground state.", "In r²SCAN, a gap as narrow as this crystal's is often half the real one, or less."]}, "run_times": {"this_property": ["r²SCAN relaxation in a fixed cell for the elastic constants, 6 runs (6 atoms, 400 k-points): from 10 s (4 steps) to 12 s (3 steps) on 16 vCPUs (AMD EPYC), summing to 66 s."]}}